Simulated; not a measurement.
{"formula": "Tl2Sr3Br8", "space_group": "C2/m", "property": "relaxed structure and formation energy", "method": {"name": "r²SCAN+rVV10", "program": "our DFT code"}, "notes": ["A learned potential took the relaxation's first steps, and DFT finished it. No distortion of lower symmetry was looked for, except any that an order of spins or orbitals brings, so the crystal may be unstable against one.", "The values with spin–orbit coupling rest on a further run, with no atom moved. All the others leave it out. In our tests on six compounds, our DFT code and VASP differed by 0.01 eV per atom on average in the coupling's effect on the formation energy.", "The hull is built from a list of measured and predicted phases of these elements, in the same method. Most of those were relaxed by a learned potential and then loosely by DFT, which in a few left the potential's cell as it was.", "Without spin–orbit coupling, which lowers free atoms of Tl, Pb, Bi and Po, the cohesive energy is too high.", "A label such as Sr1 counts that element's sites, in the structure's order.", "Our list of phases has no other structure of this formula, so none was compared.", "Without spin–orbit coupling, the gap in r²SCAN+rVV10 of a halide of Tl or Pb is typically about 10% too narrow.", "With spin–orbit coupling a gap in r²SCAN+rVV10 is usually too narrow, so it needn't be nearer the real one than the gap without."], "values": {"formation_energy_eV_per_atom": -1.904, "energy_above_hull_meV_per_atom": 83, "cohesive_energy_eV_per_atom": 3.63, "band_gap_eV": 4.38, "gap_is_direct": false, "least_direct_gap_eV": 4.54, "density_g_per_cm3": 4.2, "volume_Å3_per_atom": 39.88, "magnetic_order": "none", "formation_energy_with_spin_orbit_eV_per_atom": -1.874, "band_gap_with_spin_orbit_eV": 4.02, "least_direct_gap_with_spin_orbit_eV": 4.16, "dimensions_of_bonding": 3, "is_polar": false, "nearest_neighbours_Å": {"Sr–Br": 3.0, "Tl–Br": 3.25}, "neighbours": {"Tl": "6 Br at 3.25 to 3.45 Å [TlBr₆ trigonal prism]", "Sr1": "6 Br (4 at 3.02 and 2 at 3.06 Å) [SrBr₆ octahedron, angles 85 to 95°]", "Sr2": "6 Br (2 at 3.00, 2 at 3.03 and 2 at 3.10 Å) [SrBr₆ octahedron, angles 82 to 96°]", "Br1": "3 Sr (1 at 3.06 and 2 at 3.10 Å) and 1 Tl at 3.45 Å", "Br2": "2 Sr at 3.00 Å and 1 Tl at 3.25 Å", "Br3": "2 Sr at 3.02 and 3.03 Å and 2 Tl at 3.27 and 3.39 Å"}, "lowest_mixture_of_other_formulas": [{"formula": "TlSr2Br5", "space_group": "P2_1/c", "share_of_atoms": 0.923, "formation_energy_eV_per_atom": -2.073, "structure_is_from": "the Materials Project"}, {"formula": "TlBr", "space_group": "Pm-3m", "share_of_atoms": 0.077, "formation_energy_eV_per_atom": -0.954, "structure_is_from": "the Materials Project"}], "energy_above_that_mixture_meV_per_atom": 83}, "structure": {"cell": {"a": 15.913, "b": 8.983, "c": 7.696, "beta": 109.54}, "sites": [["Tl", "4i", 0.2702, 0, 0.8416], ["Sr", "2a", 0, 0, 0], ["Sr", "4h", 0, 0.2595, 0.5], ["Br", "4i", 0.1078, 0, 0.4121], ["Br", "4i", 0.3805, 0, 0.5537], ["Br", "8j", 0.114, 0.2316, 0.9024]], "relaxed_in": "r²SCAN+rVV10", "before_relaxation": {"source": "a calculated one from the Alexandria database", "space_group": "C2/m", "cell": {"a": 16.225, "b": 9.201, "c": 7.843, "beta": 109.22}, "sites": [["Tl", "4i", 0.2743, 0, 0.8482], ["Sr", "2a", 0, 0, 0], ["Sr", "4h", 0, 0.2585, 0.5], ["Br", "4i", 0.1049, 0, 0.409], ["Br", "4i", 0.3871, 0, 0.5649], ["Br", "8j", 0.1139, 0.2264, 0.8979]]}}, "notes_on_the_results": {"notes": ["Through its 6 Br, Tl shares edges with 2 Tl and 3 Sr, and corners with 7 Sr. Through its 6 Br, Sr1 shares edges with 2 Tl and 4 Sr, and corners with 6 Tl. Through its 6 Br, Sr2 shares edges with 2 Tl and 4 Sr, and corners with 4 Tl.", "The formation energy is relative to hcp Tl, fcc Sr (ferromagnetic in r²SCAN+rVV10, unlike the real metal; the moments lower that metal by about 8 meV per Sr atom) and solid Br₂.", "No moments survive from a start with parallel spins.", "The band gap is indirect, from a point near k = (0.2, 0.07, 0.29) to the zone-boundary point k = (1, 0, 0). The least direct gap lies at the zone-boundary point k = (1, 0, 0). Here k is in the reciprocal axes of the conventional cell."], "on_the_method": {"known_error": "On compounds with a large volume per atom in our tests, it missed measured formation enthalpies by 0.06 eV per atom and volumes by 1.7% on average. Its competing phases and elements may have used any of our builds. Put on one zero, their energies agreed within 0.13 meV per atom in nine of ten, but about one magnetic run in fifty ended in another state."}}, "run_times": {"relaxation_and_ground_state": ["The learned potential PET-MAD, first guess at the structure, which DFT may not use (13 atoms): 11 s on 4 vCPUs (AMD EPYC).", "Our DFT code, r²SCAN+rVV10 single point (13 atoms, 24 k-points, spin-polarised): 9 s on 16 vCPUs (Intel Xeon).", "Our DFT code, r²SCAN+rVV10 single point (13 atoms, 16 k-points): 12 s on 4 vCPUs (Intel Xeon).", "Our DFT code, r²SCAN+rVV10 relaxation, 2 runs (13 atoms): 9 s (84 k-points, 2 steps) and 15 s (24 k-points, 6 steps) on 16 vCPUs (Intel Xeon).", "Our DFT code, r²SCAN+rVV10 single point with band energies, 3 runs (13 atoms, 24 k-points): from 7 s (bands at 15 k-points) to 8 s (bands at 34 k-points) on 16 vCPUs, summing to 23 s.", "Our DFT code, r²SCAN+rVV10+SOC single point with band energies, 2 runs (13 atoms, 16 k-points): 13 s (bands at 12 k-points) and 36 s (with a search for the band edges over many further k-points) on 16 vCPUs (Intel Xeon).", "Together these used 30 vCPU-minutes."]}}